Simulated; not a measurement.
{"title": "First ligand exchange, on α-cristobalite SiO₂(101) with 4.9 single silanols per nm²: Hf(NEtMe)₄ binds at O–H and loses NEtMe as HNEtMe", "sort": "first ligand exchange", "process": "Steps of this sort occur in a precursor's half-cycle of atomic layer deposition. These molecules and this surface are one of many combinations that were calculated for comparison, and need not be a working process.", "equation": "O–H* + Hf(NEtMe)₄ → O–Hf(NEtMe)₃* + HNEtMe", "notation": "A star marks what is bound to the surface. NEtMe is ethylmethylamido.", "surface": "α-cristobalite SiO₂(101) with 4.9 single silanols per nm²", "molecules": ["Hf(NEtMe)₄, tetrakis(ethylmethylamido)hafnium (TEMAH)", "HNEtMe, ethylmethylamine"], "series": [{"series": "on several surfaces: Hf(NEtMe)₄ binds at X–H and loses NEtMe as HNEtMe", "what_changes": "the surface", "here": "α-cristobalite SiO₂(101) with 4.9 single silanols per nm²"}, {"series": "on α-cristobalite SiO₂(101) with 4.9 single silanols per nm²: M(NEtMe)₄ binds at O–H and loses NEtMe as HNEtMe", "what_changes": "the central atom M", "here": "Hf"}, {"series": "on α-cristobalite SiO₂(101) with 4.9 single silanols per nm²: HfL₄ binds at O–H and loses L as HL", "what_changes": "the ligand L", "here": "NEtMe"}, {"series": "on α-cristobalite SiO₂(101) with 4.9 single silanols per nm²: Hf(NEtMe)₄ loses one NEtMe after another, the first as it arrives from the gas", "what_changes": "the number of ligands already lost", "here": 0}], "method": {"slab": "The slab was cut from the bulk crystal, with two sheets of tetrahedra. Its lowest layers are held at the bulk's places, and their cut bonds are capped with H. Its top was annealed with the learned potential PET-MAD-S 1.6, and r²SCAN+rVV10 then chose among several forms. The cell has r²SCAN+rVV10's own lattice constants. For this record DFT relaxed all but the 40 held atoms of the slab's 112 (Si₃₂H₁₆O₆₄), in a periodic cell of 12.86 by 12.86 Å at 99° (1.63 nm²) that is 27.5 Å high.", "dft": "Plane-wave PAW DFT in our DFT code, with a cutoff of 540 eV (around which the plane waves fade out), the Γ point alone, Gaussian smearing of 0.01 eV and a dipole correction. Each gas is one molecule in a box, at the same cutoff. Structures were converged on r²SCAN+rVV10's own forces, to 0.03 eV/Å unless a doubt says otherwise, by our optimiser, in which a learned potential only chooses the next point. Each energy is then a single point with a search for lower electronic states, magnetic ones included. The values in HSE06-D3(BJ), rev-vdW-DF2, RPBE and ωB97M-V are such single points on r²SCAN+rVV10's structures, and not those methods' own minima or saddles. RPBE has no dispersion term, so can put a state that dispersion binds, as it does a large adsorbed molecule, far too high.", "search": "Paths were searched with the potential PET-MAD (PET-MAD-S 1.6, learned from r²SCAN without spin), with D3(BJ) added. From 16 choices of reacting atoms it relaxed 301 poses with the bonds half made, tried to climb from 35 of them to saddles, and drove the bonds from 20 other starts, and found 43 paths, repeats included. The choices were of these sorts: at an OH bonded to one Si, with that group's own hydrogen; at an OH bonded to one Si, with the proton of a neighbour, an OH bonded to one Si; at an OH bonded to one Si, with that group's own hydrogen, from a start that also touches an OH bonded to one Si. A second learned potential made 192 further searches for saddles and relaxed 200 poses of the adsorbed gas. The path that is given began as the second potential's proposal. 9 of the lowest paths were then tried in DFT. The record gives one that runs downhill from the gas if there is one, and otherwise the lowest, preferring those without side reactions. Each saddle has a negative curvature in DFT, and was followed down on both sides. A lower path, or another reaction altogether, may exist. Any barrier between the gas and the path's start wasn't searched for in DFT.", "zero_point_terms": "They are harmonic, from the vibrations of 17 atoms at and around the reacting bonds, with all the others held. Each is for r²SCAN+rVV10's own states, and needn't suit a method whose value is between others. None is given for a value whose free molecule isn't wholly among those atoms.", "warnings": "The optimiser's points go through the program's interface for dynamics, which can warn of a trajectory's energy whenever the search jumps to an unrelated structure. A real change of electronic state at a given structure shows against its single point, and is then listed as a doubt."}, "known_errors": ["This sort of step missed our check against measurements. Against 4 measured apparent activation energies, of silanes with silica's OH and of water with Al–CH₃, with zero-point terms added, r²SCAN+rVV10 was off by 0.27 eV on average (31% of their mean size), and too low in 2. On the same structures the error was 0.26 eV (30%) in HSE06-D3(BJ), 0.28 eV (33%) in rev-vdW-DF2, 0.48 eV (56%) in RPBE. Of 5 differences over 0.3 eV between those cases, r²SCAN+rVV10 had the right sign in 3, and was off by 0.45 eV (55%) on average. One reference was measured in supercritical CO₂, and one is our slope through two measured rates. No barrier of a metal precursor, or on a nitride, was checked. As a rough test of energies, one molecule's ligand exchanges in r²SCAN+rVV10 released this share of a whole cycle's measured heat, which includes the film's condensation: 72% for Al₂O₃.", "In 97 random steps of this kind, searched with one potential, a second search with twice the tries found a path more than 0.1 eV lower, or one with no barrier, in 16, where barriers averaged 0.9 eV. Three slower ones hadn't ended, and neither search can find a mechanism that wasn't among its routes.", "On our structures, mostly of non-metals, VASP's single points repeated 133 of r²SCAN+rVV10's barriers to 0.008 eV on average (1% of their mean size), and 159 reaction energies to 0.012 eV (1%). A finer k-mesh moved such values by under 0.01 eV on average (under 1%), and by 0.17 eV at most.", "Energies are electronic ones, extrapolated to no smearing, with no zero-point, thermal or entropy terms and no spin–orbit coupling. They hold for this slab and coverage, and the slab's size wasn't varied for this case."], "doubts": ["Some of these results are doubtful; see the notes after them."], "reacting_bonds": {"site_and_mechanism": "at an OH bonded to one Si, with that group's own hydrogen", "bonds_to_form": ["H102–N128", "Hf113–O98"], "bonds_to_break": ["O98–H102"], "bonds_free_to_break_or_stay": ["Hf113–N128"]}, "outcome": "One saddle was found on the path. The path's largest rise is from the path's end to the products apart.", "values": [{"quantity": "barrier", "definition": "The energy of the saddle less that of the path's start.", "eV": {"r²SCAN+rVV10": 0.01, "HSE06-D3(BJ)": 0.03, "rev-vdW-DF2": 0.02, "RPBE": 0.13, "ωB97M-V": 0.04}, "agreement": "The slab's 4 methods with dispersion span 0.03 eV.", "zero_point_term_to_add_eV": {"r²SCAN+rVV10": -0.04}}, {"quantity": "saddle's energy from the gas", "definition": "The energy of the saddle less that of the reactants apart. It's negative where the saddle lies below the gas's level.", "eV": {"r²SCAN+rVV10": -1.24, "HSE06-D3(BJ)": -1.27, "rev-vdW-DF2": -1.11, "RPBE": 0.64, "ωB97M-V": -1.12}, "agreement": "The slab's 4 methods with dispersion agree on the sign, and span 0.16 eV, or 13% of r²SCAN+rVV10's value. RPBE, without dispersion, has the opposite sign to r²SCAN+rVV10."}, {"quantity": "reverse barrier, with further reactions", "definition": "The energy of the saddle less that of the path's end. It isn't that of the equation as written, since other bonds have changed too (in the path's end, H110–N140 formed).", "eV": {"r²SCAN+rVV10": 1.72, "HSE06-D3(BJ)": 1.7, "rev-vdW-DF2": 1.62, "RPBE": 1.24, "ωB97M-V": 1.92}, "agreement": "The slab's 4 methods with dispersion span 0.30 eV, or 17% of r²SCAN+rVV10's value.", "zero_point_term_to_add_eV": {"r²SCAN+rVV10": -0.2}}, {"quantity": "largest rise, with further reactions", "definition": "Each method's own largest rise from one state to a later one, between the reactants and the products, among the states that it calculated. In r²SCAN+rVV10 it's from the path's end to the products apart. It isn't that of the equation as written, since other bonds have changed too (in the surface after the step, H110–N140 formed; in the path's end, H110–N140 formed).", "eV": {"r²SCAN+rVV10": 0.29, "HSE06-D3(BJ)": 0.3, "rev-vdW-DF2": 0.35, "RPBE": 0.64, "ωB97M-V": 0.24}, "agreement": "The slab's 4 methods with dispersion span 0.11 eV, or 38% of r²SCAN+rVV10's value."}, {"quantity": "adsorption energy", "definition": "The energy of the path's start less that of the reactants apart. It's negative where the gas binds, before it reacts. Only places near the reacting sites were searched.", "eV": {"r²SCAN+rVV10": -1.25, "HSE06-D3(BJ)": -1.3, "rev-vdW-DF2": -1.13, "RPBE": 0.51, "ωB97M-V": -1.16}, "agreement": "The slab's 4 methods with dispersion agree on the sign, and span 0.17 eV, or 14% of r²SCAN+rVV10's value. RPBE, without dispersion, has the opposite sign to r²SCAN+rVV10."}, {"quantity": "reaction energy, with further reactions", "definition": "The energy of the products apart less that of the reactants apart. It's negative where the step releases energy. The surface after was relaxed from this path's end, and may not be in its lowest form. It isn't that of the equation as written, since other bonds have changed too (in the surface after the step, H110–N140 formed).", "eV": {"r²SCAN+rVV10": -2.66, "HSE06-D3(BJ)": -2.67, "rev-vdW-DF2": -2.38, "RPBE": -1.15, "ωB97M-V": -2.8}, "agreement": "The slab's 4 methods with dispersion agree on the sign, and span 0.42 eV, or 16% of r²SCAN+rVV10's value. RPBE, without dispersion, has the same sign as r²SCAN+rVV10."}, {"quantity": "reaction energy to the lowest product found", "definition": "The same equation's energy, to the lowest product of a separate search over sites and conformers, which a learned potential proposed and DFT relaxed. No path to that product was calculated. This case's series take this value. Its route or site, before it relaxed: at an OH bonded to one Si, with that group's own hydrogen. In it O98 is bonded to Si74 and Hf113; Hf113 is bonded to O98, N140, N152, N128 and O105.", "eV": {"r²SCAN+rVV10": -2.04, "HSE06-D3(BJ)": -2.07, "rev-vdW-DF2": -1.83, "RPBE": -0.69, "ωB97M-V": -2.09}, "agreement": "The slab's 4 methods with dispersion agree on the sign, and span 0.26 eV, or 13% of r²SCAN+rVV10's value. RPBE, without dispersion, has the same sign as r²SCAN+rVV10."}, {"quantity": "reaction energy before anything leaves, with further reactions", "definition": "The energy of the path's end less that of the reactants apart. It isn't that of the equation as written, since other bonds have changed too (in the path's end, H110–N140 formed).", "eV": {"r²SCAN+rVV10": -2.96, "HSE06-D3(BJ)": -2.97, "rev-vdW-DF2": -2.73, "RPBE": -0.6, "ωB97M-V": -3.04}, "agreement": "The slab's 4 methods with dispersion agree on the sign, and span 0.31 eV, or 10% of r²SCAN+rVV10's value. RPBE, without dispersion, has the same sign as r²SCAN+rVV10."}, {"quantity": "desorption energy of what leaves, with further reactions", "definition": "The energy of the products apart less that of the path's end. It includes the surface's relaxation afterwards, and no barrier to it was searched for. It isn't that of the equation as written, since other bonds have changed too (in the surface after the step, H110–N140 formed; in the path's end, H110–N140 formed).", "eV": {"r²SCAN+rVV10": 0.29, "HSE06-D3(BJ)": 0.3, "rev-vdW-DF2": 0.35, "RPBE": -0.55, "ωB97M-V": 0.24}, "agreement": "The slab's 4 methods with dispersion agree on the sign, and span 0.11 eV, or 38% of r²SCAN+rVV10's value. RPBE, without dispersion, has the opposite sign to r²SCAN+rVV10."}], "notes": ["In the potential, 2 of the 43 paths that were found reached the product with no saddle.", "No rate is given, since the barrier or the vibrations that were calculated don't support one."], "states": {"about": "All of these are r²SCAN+rVV10's, unless a key names another method. An atom's number is its place in the cell, and a bonded neighbour is any atom within about 1.3 times the sum of the covalent radii, which at a saddle can be a mere contact. Energies count from the surface before the step, with any arriving gas far away. An imaginary wavenumber is from DFT's curvature along a direction that the optimiser's model gave, so its size is a lower limit. Stiff vibrations are the harmonic ones above 1300 cm⁻¹, of the atoms around the reacting bonds alone. A slab's gap and edges are those of the whole thin slab at its k-points, surface states and underside included, so they aren't the material's own. Where a molecule has no bound empty level, its LUMO is a state of its box. The dipole is the whole cell's, and is positive where its positive end is on top.", "in_order": [{"state": "the surface before the step", "is": "a minimum", "lengths_Å": {"O98–H102": 0.97}, "stiff_vibrations_per_cm": [3731, 3800], "bonded_neighbours_Å": {"O98": "H102 0.97, Si74 1.63", "H102": "O98 0.97"}, "bader_charges_e": {"O98": -1.46, "H102": 0.62}, "gap_eV": {"r²SCAN+rVV10": 6.72, "HSE06-D3(BJ)": 7.77}, "band_edges_from_the_vacuum_eV": {"r²SCAN+rVV10": {"highest_filled": -8.31, "lowest_empty": -1.59}, "HSE06-D3(BJ)": {"highest_filled": -9.17, "lowest_empty": -1.4}}, "dipole_e_Å": -0.08}, {"state": "the arriving gas", "is": "a molecule of HfC₁₂H₃₂N₄", "lengths_Å": {"Hf113–N128": 2.03}, "bonded_neighbours_Å": {"Hf113": "N128 2.03, N116 2.04, N152 2.05, N140 2.05", "N128": "C127 1.45, C129 1.45, Hf113 2.03"}, "bader_charges_e": {"Hf113": 2.41, "N128": -1.27}, "homo_lumo_gap_eV": {"r²SCAN+rVV10": 4.32, "HSE06-D3(BJ)": 4.78}}, {"state": "the path's start", "is": "a minimum", "energy_eV": -1.25, "lengths_Å": {"H102–N128": 1.63, "Hf113–O98": 3.12, "O98–H102": 1.02, "Hf113–N128": 2.09}, "bonded_neighbours_Å": {"O98": "H102 1.02, Si74 1.61", "H102": "O98 1.02", "Hf113": "N116 2.01, N152 2.02, N128 2.09, N140 2.10, C127 2.87", "N128": "C129 1.46, C127 1.47, Hf113 2.09"}, "bader_charges_e": {"O98": -1.52, "H102": 0.61, "Hf113": 2.41, "N128": -1.27, "sum over the atoms from the gas": 0.2}, "gap_eV": {"r²SCAN+rVV10": 3.99, "HSE06-D3(BJ)": 4.73}, "dipole_e_Å": 0.62}, {"state": "the saddle", "is": "a saddle", "energy_eV": -1.24, "lengths_Å": {"H102–N128": 1.48, "Hf113–O98": 2.87, "O98–H102": 1.08, "Hf113–N128": 2.12}, "angles_deg": {"O98–H102–N128": 160, "Hf113–N128–H102": 84, "H102–O98–Hf113": 57, "N128–Hf113–O98": 58}, "imaginary_wavenumber_per_cm": 47, "bonded_neighbours_Å": {"O98": "H102 1.08, Si74 1.61", "H102": "O98 1.08", "Hf113": "N116 2.01, N152 2.02, N140 2.09, N128 2.12", "N128": "C129 1.46, C127 1.47, Hf113 2.12"}, "bader_charges_e": {"O98": -1.53, "H102": 0.59, "Hf113": 2.42, "N128": -1.26}, "gap_eV": {"r²SCAN+rVV10": 3.98, "HSE06-D3(BJ)": 4.73}, "dipole_e_Å": 0.6}, {"state": "the path's end", "is": "a minimum", "energy_eV": -2.96, "lengths_Å": {"H102–N128": 1.02, "Hf113–O98": 1.97, "O98–H102": 2.76, "Hf113–N128": 2.43}, "bonded_neighbours_Å": {"O98": "Si74 1.61, Hf113 1.97", "H102": "N128 1.02", "Hf113": "O98 1.97, N116 2.02, N152 2.02, N140 2.29, N128 2.43", "N128": "H102 1.02, C129 1.48, C127 1.49, Hf113 2.43"}, "bader_charges_e": {"O98": -1.52, "H102": 0.38, "Hf113": 2.51, "N128": -1.1}, "gap_eV": {"r²SCAN+rVV10": 4.37, "HSE06-D3(BJ)": 4.92}, "dipole_e_Å": 1.03, "other_bonds_since_the_reactants": "H110–N140 formed, and O106–H110 parted"}, {"state": "the surface after the step", "is": "a minimum", "lengths_Å": {"Hf113–O98": 1.99}, "stiff_vibrations_per_cm": [1387, 3416], "bonded_neighbours_Å": {"O98": "Si74 1.60, Hf113 1.99", "Hf113": "O98 1.99, O106 2.11, N116 2.02, N152 2.06, N140 2.40"}, "bader_charges_e": {"O98": -1.54, "Hf113": 2.57}, "gap_eV": {"r²SCAN+rVV10": 3.61, "HSE06-D3(BJ)": 4.35}, "band_edges_from_the_vacuum_eV": {"r²SCAN+rVV10": {"highest_filled": -4.57, "lowest_empty": -0.96}, "HSE06-D3(BJ)": {"highest_filled": -5.18, "lowest_empty": -0.83}}, "dipole_e_Å": 0.53, "other_bonds_since_the_reactants": "O106–Hf113 and H110–N140 formed, and O106–H110 parted"}, {"state": "the leaving gas", "is": "a molecule of C₃H₉N", "lengths_Å": {"H102–N128": 1.01}, "bonded_neighbours_Å": {"H102": "N128 1.01", "N128": "H102 1.01, C129 1.45, C127 1.45"}, "bader_charges_e": {"H102": 0.33, "N128": -1.03}, "homo_lumo_gap_eV": {"r²SCAN+rVV10": 5.15, "HSE06-D3(BJ)": 5.6}}]}, "structures": {"about": "Positions in Å of the reacting groups and the atoms that hold them, with the vacuum along +z. The slab is periodic in its plane, so two bonded atoms may be printed a cell apart. The minima and saddles are r²SCAN+rVV10's.", "the path's start": "Si74 1.16 10.62 12.42; O98 1.26 11.31 13.87; H102 1.35 10.76 14.72; H110 1.37 14.40 14.95; Hf113 0.83 12.20 16.83; C114 -3.05 10.90 16.57; C115 -2.02 11.63 15.71; N116 -1.12 12.51 16.45; C117 -1.78 13.67 17.03; H118 -2.56 10.33 17.37; H119 -3.75 11.60 17.04; H120 -3.63 10.21 15.96; H121 -2.55 12.22 14.95; H122 -1.42 10.90 15.16; H123 -1.06 14.30 17.55; H124 -2.27 14.27 16.26; H125 -2.54 13.39 17.77; C126 0.09 8.36 15.62; C127 0.50 9.36 16.70; N128 1.53 10.31 16.28; C129 2.86 9.72 16.27; H130 0.95 7.76 15.30; H131 -0.31 8.87 14.74; H132 -0.67 7.67 16.00; H133 -0.40 9.92 17.01; H134 0.84 8.83 17.60; H135 3.08 9.22 17.22; H136 3.62 10.48 16.11; H137 2.98 8.97 15.47; C138 4.23 14.52 15.46; C139 3.41 13.56 16.31; N140 1.98 13.91 16.43; C141 1.80 15.20 17.09; H142 4.29 15.51 15.91; H143 3.82 14.62 14.46; H144 5.25 14.14 15.37; H145 3.48 12.57 15.85; H146 3.87 13.49 17.31; H147 0.74 15.36 17.32; H148 2.11 16.04 16.46; H149 2.36 15.25 18.03; C150 2.74 12.85 20.32; C151 2.17 11.78 19.38; N152 0.86 12.09 18.84; C153 -0.20 12.11 19.83; H154 3.74 12.57 20.64; H155 2.12 12.96 21.21; H156 2.79 13.81 19.81; H157 2.14 10.81 19.91; H158 2.88 11.64 18.55; H159 -0.12 12.95 20.52; H160 -0.18 11.19 20.44; H161 -1.17 12.16 19.34", "the saddle": "Si74 1.14 10.63 12.48; O98 1.23 11.25 13.96; H102 1.43 10.62 14.81; H110 1.38 14.40 14.93; Hf113 0.89 12.14 16.66; C114 -2.97 10.78 16.53; C115 -1.98 11.52 15.64; N116 -1.08 12.42 16.34; C117 -1.75 13.56 16.94; H118 -2.46 10.23 17.32; H119 -3.67 11.47 17.01; H120 -3.56 10.08 15.94; H121 -2.54 12.09 14.88; H122 -1.38 10.79 15.08; H123 -1.02 14.23 17.42; H124 -2.30 14.14 16.19; H125 -2.46 13.27 17.72; C126 0.23 8.21 15.68; C127 0.61 9.28 16.69; N128 1.64 10.21 16.22; C129 2.98 9.65 16.32; H130 1.09 7.60 15.40; H131 -0.18 8.66 14.77; H132 -0.53 7.54 16.08; H133 -0.30 9.85 16.95; H134 0.94 8.82 17.63; H135 3.19 9.28 17.33; H136 3.73 10.42 16.08; H137 3.14 8.82 15.62; C138 4.26 14.53 15.42; C139 3.44 13.53 16.23; N140 2.02 13.87 16.37; C141 1.83 15.13 17.09; H142 4.31 15.50 15.91; H143 3.84 14.68 14.42; H144 5.28 14.16 15.30; H145 3.52 12.56 15.73; H146 3.91 13.43 17.22; H147 0.78 15.27 17.34; H148 2.14 15.99 16.49; H149 2.40 15.15 18.03; C150 2.67 12.79 20.24; C151 2.19 11.74 19.24; N152 0.87 12.01 18.68; C153 -0.20 11.92 19.64; H154 3.68 12.55 20.59; H155 2.03 12.83 21.12; H156 2.69 13.78 19.79; H157 2.19 10.75 19.73; H158 2.92 11.68 18.43; H159 -0.19 12.74 20.37; H160 -0.14 10.98 20.22; H161 -1.16 11.94 19.13", "the path's end": "Si74 1.14 10.65 12.51; O98 1.24 11.13 14.04; H102 -0.35 8.95 14.62; H110 1.32 13.83 15.27; Hf113 0.91 11.16 15.98; C114 -3.08 12.00 15.65; C115 -1.66 12.50 15.86; N116 -0.85 11.72 16.80; C117 -1.42 11.66 18.13; H118 -3.11 10.97 15.30; H119 -3.67 12.07 16.57; H120 -3.58 12.62 14.90; H121 -1.69 13.55 16.18; H122 -1.14 12.51 14.89; H123 -0.73 11.17 18.82; H124 -1.62 12.67 18.52; H125 -2.36 11.10 18.16; C126 -1.85 7.29 16.17; C127 -1.22 8.64 16.43; N128 -0.03 8.95 15.59; C129 1.01 7.91 15.72; H130 -1.23 6.45 16.47; H131 -2.07 7.18 15.10; H132 -2.80 7.22 16.71; H133 -1.94 9.44 16.26; H134 -0.90 8.73 17.48; H135 1.32 7.87 16.76; H136 1.86 8.17 15.10; H137 0.65 6.93 15.41; C138 3.80 14.62 15.63; C139 3.17 13.30 16.05; N140 1.69 13.31 16.12; C141 1.21 14.07 17.29; H142 3.58 15.43 16.33; H143 3.47 14.93 14.64; H144 4.89 14.50 15.59; H145 3.47 12.53 15.34; H146 3.54 12.99 17.03; H147 0.13 14.17 17.24; H148 1.65 15.07 17.31; H149 1.48 13.55 18.21; C150 4.85 10.27 17.19; C151 3.52 9.70 16.72; N152 2.33 10.39 17.20; C153 2.21 10.41 18.64; H154 5.66 9.67 16.76; H155 4.95 10.23 18.27; H156 4.99 11.29 16.85; H157 3.47 8.64 17.02; H158 3.50 9.70 15.62; H159 3.01 10.99 19.12; H160 2.24 9.40 19.07; H161 1.26 10.87 18.95"}, "notes_on_the_results": {"doubts": ["By the path's end, H110–N140 formed, and O106–H110 parted too. The equation doesn't show that, and the energies include it.", "Another proposed path, which might be lower, came to nothing in DFT. It reacted in another way first.", "One of the potential's lowest adsorbed complexes reacted as DFT relaxed it, by this step or another, so there may be a way with no barrier, or a deeper well before the saddle."]}, "run_times": ["search for the step's paths with the learned potential PET-MAD and D3(BJ) (161 atoms): 7,306 s on 16 vCPUs (AMD EPYC).", "first guesses at the step's saddles with the learned potential PET-MAD and D3(BJ) (161 atoms): 890 s on 16 vCPUs (AMD EPYC).", "searches for saddles and their ends with a learned potential, and not DFT, 3 runs (161 atoms): 30 to 338 s each on one shared H100.", "turning groups about their bonds, with no energies: 3 s on 4 vCPUs (AMD EPYC).", "relaxations with a learned potential, and not DFT, 2 runs (148 to 161 atoms): 49 to 71 s each on one shared H100.", "checks of the proposed structures with the learned potential PET-MAD and D3(BJ), 2 runs (161 atoms): 67 to 374 s each on 8 vCPUs (Intel Xeon).", "r²SCAN+rVV10 relaxation in our DFT code, with the learned potential PET-MAD choosing the steps, 11 runs (112 to 161 atoms): 40 to 266 s each on 16 vCPUs (AMD EPYC, Intel Xeon).", "r²SCAN+rVV10 single point in our DFT code, with a search for lower electronic states, 14 runs (112 to 161 atoms): 43 to 163 s each on 16 vCPUs (AMD EPYC, Intel Xeon).", "r²SCAN+rVV10 relaxation of a molecule in our DFT code, with the learned potential PET-MAD choosing the steps (49 atoms): 60 s on 16 vCPUs (AMD EPYC).", "r²SCAN+rVV10 single point of a molecule in our DFT code, with a search for lower electronic states (49 atoms): 68 s on 16 vCPUs (AMD EPYC).", "r²SCAN+rVV10 search for saddles and their ends in our DFT code, with the learned potential PET-MAD choosing the steps (161 atoms): 4,794 s on 16 vCPUs (AMD EPYC).", "search for the lowest product with the learned potential PET-MAD and D3(BJ) (161 atoms): 1,077 s on 16 vCPUs (AMD EPYC).", "r²SCAN+rVV10 relaxation of a molecule in our DFT code, with the learned potential PET-MAD choosing the steps, 2 runs (13 atoms): 31 to 39 s each on 8 vCPUs (AMD EPYC, Intel Xeon).", "r²SCAN+rVV10 single point of a molecule in our DFT code, with a search for lower electronic states, 2 runs (13 atoms): 27 to 31 s each on 8 vCPUs (AMD EPYC).", "rev-vdW-DF2 single point in our DFT code, with a search for lower electronic states, 2 runs (112 to 148 atoms): 34 to 83 s each on 16 vCPUs (AMD EPYC).", "RPBE single point in our DFT code, with a search for lower electronic states, 2 runs (112 to 148 atoms): 29 to 61 s each on 16 vCPUs (AMD EPYC).", "HSE06-D3(BJ) single point in our DFT code, with a search for lower electronic states, 2 runs (112 to 148 atoms): 15 to 18 s each on one H200.", "ωB97M-V single point in our DFT code, with a search for lower electronic states, 2 runs (112 to 148 atoms): 29 to 31 s each on one H200.", "rev-vdW-DF2 single point of a molecule in our DFT code, with a search for lower electronic states (49 atoms): 34 s on 16 vCPUs (AMD EPYC).", "RPBE single point of a molecule in our DFT code, with a search for lower electronic states (49 atoms): 22 s on 16 vCPUs (AMD EPYC).", "HSE06-D3(BJ) single point of a molecule in our DFT code, with a search for lower electronic states (49 atoms): 12 s on one H200.", "ωB97M-V single point of a molecule in our DFT code, with a search for lower electronic states (49 atoms): 25 s on one H200.", "rev-vdW-DF2 single point of a molecule in our DFT code, with a search for lower electronic states (13 atoms): 27 s on 8 vCPUs (Intel Xeon).", "RPBE single point of a molecule in our DFT code, with a search for lower electronic states (13 atoms): 16 s on 8 vCPUs (Intel Xeon).", "HSE06-D3(BJ) single point of a molecule in our DFT code, with a search for lower electronic states (13 atoms): 33 s on 8 vCPUs (Intel Xeon).", "ωB97M-V single point of a molecule in our DFT code, with a search for lower electronic states (13 atoms): 69 s on 8 vCPUs (AMD EPYC).", "rev-vdW-DF2 single points on 4 structures in our DFT code, with a search for lower electronic states (161 atoms): 272 s on 16 vCPUs (AMD EPYC).", "RPBE single points on 4 structures in our DFT code, with a search for lower electronic states (161 atoms): 200 s on 16 vCPUs (AMD EPYC).", "HSE06-D3(BJ) single points on 4 structures in our DFT code, with a search for lower electronic states (161 atoms): 63 s on one H200.", "ωB97M-V single points on 4 structures in our DFT code, with a search for lower electronic states (161 atoms): 156 s on one H200.", "r²SCAN+rVV10 force constants by finite differences in our DFT code, 6 runs (49 to 161 atoms): 368 to 2,973 s each on 16 vCPUs (AMD EPYC, Intel Xeon).", "r²SCAN+rVV10 force constants by finite differences in our DFT code (13 atoms): 217 s on 8 vCPUs (AMD EPYC)."]}